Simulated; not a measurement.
{"formula": "BiFe2SnO6", "space_group": "P1", "property": "band gap", "method": {"name": "HSE06, without phonons or spin–orbit coupling, but for the values that name the coupling", "program": "dft", "known_error": "In our tests on 44 magnetic insulators of 3d metals, HSE06 missed the measured gap, mostly an edge of absorption, by 0.7 eV on average, and was usually too wide."}, "notes": ["The least direct gap is taken within one spin.", "That is with the moments along c, and is only an estimate, since a magnet's band edges may be other states in the two methods.", "Coordinates of k are in the reciprocal axes of the conventional cell.", "The remaining notes are on the crystal's structure and ground state.", "r²SCAN+U can choose the wrong magnetic order, or give one to a crystal that really has none."], "values": {"band_gap_eV": 1.59, "gap_type": "between opposite spins", "valence_top_at": "zone-boundary point k = (0, 0, 0.5)", "conduction_bottom_at": "zone-boundary point k = (0, 0, 0.5)", "least_direct_gap_eV": 2.51, "least_direct_gap_at": "zone-boundary point k = (0, 0, 0.5)", "band_gap_with_spin_orbit_eV": 1.55, "sizes_of_the_largest_moments_within_atomic_spheres_μB": {"Fe": 3.95, "O": 0.1}}, "structure": {"cell": {"a": 5.4, "b": 5.399, "c": 5.748, "alpha": 91.05, "beta": 117.03, "gamma": 119.78}, "sites": [["Bi", "1a", 0, 0, 0], ["Fe", "1a", 0.5465, 0.2703, 0.8335], ["Fe", "1a", 0.564, 0.7837, 0.3548], ["Sn", "1a", 0.9659, 0.4855, 0.4596], ["O", "1a", 0.0511, 0.1856, 0.6374], ["O", "1a", 0.0881, 0.4507, 0.1671], ["O", "1a", 0.4418, 0.8814, 0.6422], ["O", "1a", 0.5147, 0.0705, 0.1699], ["O", "1a", 0.7046, 0.6319, 0.158], ["O", "1a", 0.7516, 0.5787, 0.6364]], "relaxed_in": "r²SCAN+U (U = 2.5 eV on Fe)", "starting_structure": "a calculated one from the Alexandria database"}, "ground_state": {"method": "r²SCAN+U", "program": "dft", "energy_above_hull_meV_per_atom": 85, "band_gap_eV": 1.14, "band_gap_with_spin_orbit_eV": 1.1, "magnetic_order": "ferrimagnetic"}, "notes_on_the_results": {"notes": ["The valence top is in the majority spin, and the conduction bottom in the other.", "The gap with spin–orbit coupling is HSE06's, less the 0.04 eV that the coupling takes from the gap in r²SCAN+U on this structure."]}, "run_times": {"this_property": ["HSE06 single point with band energies (10 atoms, 60 k-points, bands at 7 k-points, spin-polarised): 70 s on 16 vCPUs (AMD EPYC).", "PBEsol+U single point, 2 runs (10 atoms, 3×3×3 k-mesh, spin-polarised): 10 to 12 s each on 4 vCPUs (AMD EPYC).", "PBEsol+U search for the lowest filling of the orbitals (10 atoms, 3×3×3 k-mesh, spin-polarised, light settings): 16 s on 4 vCPUs (AMD EPYC).", "HSE06 single point with band energies (10 atoms, 60 k-points, bands at 7 k-points, spin-polarised): 53 s on 16 vCPUs (AMD EPYC).", "Together these used 35 vCPU-minutes."]}}